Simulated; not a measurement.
{"formula": "Zr2Ti", "space_group": "Cmcm", "property": "plasma frequency and Fermi velocity", "method": {"name": "r²SCAN", "program": "The DFT code and BoltzTraP2 26.3.1", "known_error": "In our tests on 28 metals, its plasma frequencies missed the measured ones by 13% in the median and were mostly too high, most of all in the magnets Fe and FeSn, at 1.7 and 2.6 times the measured."}, "notes": ["BoltzTraP2 interpolated the bands from 1665 irreducible k-points. The sums over the Fermi surface are at 300 K, without spin–orbit coupling. The plasma frequency is Drude's, unscreened. All electrons are taken to have one mean free path λ, which isn't calculated. Correlations that make electrons heavier are left out.", "These are the figures of the magnetic order that is given, and can change much with that order."], "caution": "The crystal's structure or ground state is in some doubt; see the notes after the results.", "values": {"plasma_frequency_eV": 3.04, "rms_fermi_velocity_1e5_m_per_s": 2.94, "resistivity_times_mean_free_path_1e-16_ohm_m2": 17.2, "lowest_plasma_frequency_eV": 2.31, "highest_plasma_frequency_eV": 3.39, "resistivity_times_mean_free_path_along_best_axis_1e-16_ohm_m2": 13.7, "resistivity_times_mean_free_path_along_worst_axis_1e-16_ohm_m2": 30.1}, "structure": {"cell": {"a": 3.18, "b": 16.305, "c": 4.972}, "sites": [["Zr", "4c", 0, 0.1018, 0.25], ["Zr", "4c", 0, 0.7798, 0.25], ["Ti", "4c", 0, 0.4464, 0.25]], "relaxed_in": "r²SCAN", "starting_structure": "a calculated one from the Open Quantum Materials Database"}, "ground_state": {"method": "r²SCAN", "program": "dft", "energy_above_hull_meV_per_atom": 48, "magnetic_order": "antiferromagnetic", "kind_of_order_is_decided_in_this_method": false}, "notes_on_the_results": {"notes": ["The plasma frequency is 3.39 eV along a, 3.31 along c and 2.31 along b, with a root mean square of 3.04. On their own k-mesh, these sums have 0.88 states per eV and atom at the Fermi level.", "The resistivity times λ is 13.7 × 10⁻¹⁶ Ω m² along c, 14.6 along a and 30.1 along b, with a harmonic mean of 17.2.", "The remaining notes are on the crystal's structure and ground state.", "The magnetic order is undecided, since the lowest states are too close to rank with confidence. Only some starts reach its moments, and DFT often gives such a metal moments that the real one lacks, so this one's may not be real."]}, "run_times": {"this_property": ["r²SCAN single point with band energies, 9 runs (12 atoms, 400 k-points, spin-polarised): from 45 s (bands at 237 k-points) to 98 s (bands at 555 k-points) on 16 vCPUs (AMD EPYC), summing to 8.6 min.", "BoltzTraP2, band interpolation and Boltzmann transport, 4 runs (12 atoms, 30 bands): from 4 s (87 irreducible k-points) to 19 s (1,665 irreducible k-points) on 4 vCPUs (AMD EPYC), summing to 35 s.", "Together these used 2.3 vCPU-hours."]}}